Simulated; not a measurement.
{"material": "Pt₃Te₄ on AlN(0001)", "family": "contacts to nitride semiconductors", "design": {"semiconductor": "AlN", "face": "(0001)", "contact": "Pt3Te4"}, "name": "Pt₃Te₄ on AlN(0001)", "semiconductor": "AlN", "semiconductor_face": "(0001)", "contact": "Pt3Te4", "contact_structure": "relaxed from COD 8104024", "contact_space_group": "R-3m", "spin": "none, so any magnetic order is left out", "terminating_element": null, "segregated_element": null, "method": "Periodic cells of alternating semiconductor and contact, each with two interfaces and its own orientation of the contact, which takes the strain. The learned potential PET-MAD chose each cell's endings and arrangement. Our DFT code then relaxed all but the semiconductor's middle in r²SCAN (PAW, 480 eV). A barrier joins r²SCAN's Fermi level to the bulk's HSE06 band edges through the electrostatic potential in that middle, with spin–orbit coupling in the valence edge. It is the named face's, and the interface energy is the mean of that face's and the opposite one's. The interface energy is against the bulk semiconductor and the strained contact, whose strain energy is the learned potential's, at the chemical potentials given, which are in the middle of any range that is left free, and against the pure element for any added atoms. That with no reservoir has each cell at the potentials that favour it least, of those that the two crystals allow. A relaxation has settled once its forces are under 0.12 eV/Å and the next step promises under 0.03 eV, or once they are under 0.35 eV/Å and two steps have gained under 0.03 eV.", "check_against_measurements": {"summary": "This method failed its comparison with measurements on such contacts. Against published electron barriers of 13 contacts on GaN and AlN, it was 1.16 eV off (root mean square), though studies of n-type and p-type layers differ by more than that among themselves. Within one study, the difference between two contacts was 1.00 eV off, which is worse than the 0.42 eV of predicting none. AlGaN₂, BN, most compounds and interface energies are unchecked. That comparison came before the search was made to favour stoichiometric faces, and a rerun of most of its cases was still worse than predicting none. The calculated gaps of GaN and AlN are 3.15 and 5.61 eV, against a measured 3.43 (Liu et al., MRS Proceedings) and 6.02 (Physical Review B 82, 075208, 2010). So these values are this method's, and aren't known to be a real contact's.", "properties": {}}, "notes": ["with one cell, the barrier is that of the arrangement found, and another search could give a different one", "on this polar face the barrier is rough, as the potential's slope in the semiconductor's middle is followed in a straight line to the face", "every interface is clean and at 0 K; the search lets the outer 3 to 4 Å of each crystal mix, which for a reactive metal can take up most or all of the contact, as that may be only 11 Å thick", "the search is short and can miss the lowest arrangement, and the barriers have no image lowering or band bending", "the k-mesh is shifted to leave out the zone's centre, so states at a band's very edge aren't sampled; a negative barrier means that the Fermi level lies in the band, and its size is rough", "VASP supplied the band edges' small steps from the k-mesh to the true extrema, and the spin–orbit shift", "in choosing the cells, any more or less N than a stoichiometric face has was priced at whichever end of the semiconductor's range of chemical potentials favours it least", "the search could add or remove outer atoms, so the element that meets the contact needn't be the one that usually ends this face"], "electron_barrier_eV": 1.46, "hole_barrier_eV": 4.15, "hse06_band_gap_eV": 5.61, "interface_energy_J_per_m2": 1.86, "interface_energy_with_no_reservoir_J_per_m2": 2.12, "values_are": "means over the cells", "cells_without_a_result": 0, "barrier_standard_error_eV": 0.27, "barrier_standard_error_is": "from the 0.27 eV by which such a contact's cells usually scatter", "chemical_potentials_against_the_elements_eV": {"Al": -1.63, "N": -1.63, "Pt": -0.49, "Te": -0.36}, "cells": [{"contact_face": "(0001)", "contact_strains_percent": [2.5, 2.5], "area_angstrom2": 58.5, "formula": "Al63N63Pt20Te32", "electron_barrier_eV": 1.46, "hole_barrier_eV": 4.15, "interface_energy_J_per_m2": 1.86, "rough_electron_barrier_at_the_opposite_face_eV": 3.0, "k_mesh": [4, 4, 1], "largest_force_eV_per_angstrom": 0.064, "relaxation_settled": true, "thickest_mixed_layer_angstrom": 0.0, "contact_atoms": 52, "contact_atoms_over_3.6_angstrom_from_the_semiconductors": 40, "structure_from_the_learned_potential": {"lattice_angstrom": [[-1.553, 8.069, 0.0], [-6.212, -5.38, 0.0], [-1.311, -1.527, 46.308]], "species": ["Te", "Te", "Te", "Te", "Pt", "Pt", "Te", "Te", "Te", "Te", "N", "N", "N", "N", "N", "N", "N", "Al", "Al", "Al", "Al", "Al", "Al", "Al", "N", "N", "N", "N", "N", "N", "N", "Al", "Al", "Al", "Al", "Al", "Al", "Al", "N", "N", "N", "N", "N", "N", "N", "Al", "Al", "Al", "Al", "Al", "Al", "Al", "N", "N", "N", "N", "N", "N", "N", "Al", "Al", "Al", "Al", "Al", "Al", "Al", "N", "N", "N", "N", "N", "N", "N", "Al", "Al", "Al", "Al", "Al", "Al", "Al", "N", "N", "N", "N", "N", "N", "N", "Al", "Al", "Al", "Al", "Al", "Al", "Al", "N", "N", "N", "N", "N", "N", "N", "Al", "Al", "Al", "Al", "Al", "Al", "Al", "N", "N", "N", "N", "N", "N", "N", "Al", "Al", "Al", "Al", "Al", "Al", "Al", "N", "N", "N", "N", "N", "N", "N", "Al", "Al", "Al", "Al", "Al", "Al", "Al", "Pt", "Pt", "Te", "Te", "Te", "Te", "Te", "Te", "Te", "Te", "Pt", "Pt", "Pt", "Pt", "Te", "Te", "Te", "Te", "Te", "Te", "Te", "Te", "Pt", "Pt", "Pt", "Pt", "Pt", "Pt", "Pt", "Pt", "Te", "Te", "Te", "Te", "Te", "Te", "Te", "Te", "Pt", "Pt", "Pt", "Pt"], "cartesian_positions_angstrom": [[-1.563, 4.117, -15.341], [-4.671, 1.364, -15.344], [-0.727, 0.002, -15.186], [-3.912, -2.648, -15.174], [-0.56, -0.07, -12.434], [-4.096, -2.592, -12.425], [-5.514, 2.806, -12.383], [-0.688, 2.612, -12.382], [-3.303, 0.001, -12.33], [-2.894, 5.395, -12.305], [-1.474, 2.681, -10.319], [-4.741, 2.706, -10.313], [-3.136, 0.005, -10.233], [-0.053, -0.01, -10.204], [-4.607, -2.676, -10.201], [-3.078, 5.359, -10.205], [-6.207, -0.004, -10.185], [-3.113, 1.829, -9.753], [-6.274, 1.726, -9.663], [-1.466, 4.488, -9.653], [-4.727, -0.894, -9.647], [-4.672, 4.484, -9.646], [-6.151, -3.618, -9.644], [-1.557, -0.887, -9.628], [-3.106, 1.806, -7.856], [-4.646, 4.472, -7.772], [-1.567, 4.466, -7.767], [-6.206, -3.583, -7.765], [-6.217, 1.807, -7.761], [-1.566, -0.902, -7.761], [-4.646, -0.9, -7.751], [-6.213, -0.001, -7.19], [-4.661, 2.684, -7.173], [-3.114, 0.01, -7.171], [-1.556, 2.686, -7.171], [-4.649, -2.687, -7.16], [-6.213, -5.379, -7.16], [-3.104, 5.37, -7.152], [-4.656, -2.694, -5.271], [-6.215, -0.002, -5.285], [-3.105, 0.01, -5.282], [-4.653, 2.685, -5.283], [-0.002, -0.001, -5.272], [-1.557, 2.684, -5.282], [-3.107, 5.379, -5.269], [-6.212, -3.588, -4.676], [-1.551, 4.481, -4.679], [-4.661, -0.895, -4.683], [-6.212, 1.788, -4.682], [-1.555, -0.895, -4.676], [-3.106, 1.794, -4.67], [-4.658, 4.479, -4.674], [-6.212, -3.586, -2.781], [-1.553, 4.483, -2.781], [-4.659, -0.897, -2.781], [-6.212, 1.793, -2.781], [-1.553, -0.897, -2.781], [-3.106, 1.793, -2.781], [-4.659, 4.483, -2.781], [-4.659, -2.69, -2.193], [-6.212, 0.0, -2.193], [-3.106, 0.0, -2.193], [-4.659, 2.69, -2.193], [0.0, 0.0, -2.193], [-1.553, 2.69, -2.193], [-3.106, 5.38, -2.193], [-4.659, -2.69, -0.294], [-6.212, 0.0, -0.294], [-3.106, 0.0, -0.294], [-4.659, 2.69, -0.294], [0.0, 0.0, -0.294], [-1.553, 2.69, -0.294], [-3.106, 5.38, -0.294], [-6.212, -3.586, 0.294], [-1.553, 4.483, 0.294], [-4.659, -0.897, 0.294], [-6.212, 1.793, 0.294], [-1.553, -0.897, 0.294], [-3.106, 1.793, 0.294], [-4.659, 4.483, 0.294], [-6.212, -3.586, 2.193], [-1.553, 4.483, 2.193], [-4.659, -0.897, 2.193], [-6.212, 1.793, 2.193], [-1.553, -0.897, 2.193], [-3.106, 1.793, 2.193], [-4.659, 4.483, 2.193], [-4.659, -2.69, 2.781], [-6.212, 0.0, 2.781], [-3.106, 0.0, 2.781], [-4.659, 2.69, 2.781], [0.0, 0.0, 2.781], [-1.553, 2.69, 2.781], [-3.106, 5.38, 2.781], [-4.66, -2.687, 4.684], [-6.211, 0.004, 4.715], [-3.107, -0.0, 4.682], [-4.663, 2.689, 4.712], [0.006, -0.0, 4.713], [-1.55, 2.689, 4.684], [-3.11, 5.377, 4.685], [-6.209, -3.575, 5.257], [-1.564, 4.478, 5.25], [-4.649, -0.902, 5.256], [-6.21, 1.794, 5.279], [-1.561, -0.901, 5.247], [-3.098, 1.789, 5.248], [-4.665, 4.493, 5.258], [-1.57, -0.9, 7.152], [-3.087, 1.789, 7.155], [-1.572, 4.475, 7.162], [-4.669, 4.503, 7.176], [-4.64, -0.909, 7.175], [-6.206, -3.567, 7.179], [-6.208, 1.792, 7.285], [-6.211, -0.069, 7.686], [-0.06, 0.025, 7.69], [-4.596, 2.723, 7.698], [-3.113, 5.389, 7.74], [-1.555, 2.69, 7.746], [-3.1, 0.009, 7.748], [-4.661, -2.684, 7.779], [-1.586, 8.047, 9.624], [-6.206, -0.031, 9.627], [-4.639, 2.708, 9.633], [-3.077, 0.04, 9.659], [-3.121, 5.363, 9.654], [-1.544, 2.7, 9.663], [-4.695, -2.666, 9.753], [-6.208, 1.788, 9.677], [-1.556, 4.488, 10.22], [-6.257, -3.632, 10.252], [-4.68, 4.488, 10.267], [-4.629, -0.829, 10.267], [-1.576, -0.923, 10.3], [-3.1, 1.83, 10.315], [-1.961, -1.473, 12.698], [-2.999, 2.416, 12.732], [-0.783, 0.957, 12.814], [-4.217, -0.009, 12.86], [-1.58, 4.721, 12.873], [-4.904, 4.273, 12.897], [-2.88, 2.518, 16.273], [-5.981, -0.163, 16.323], [-2.092, -1.509, 16.277], [-5.203, -4.205, 16.319], [-3.654, 0.281, 17.639], [-6.76, -2.41, 17.65], [-4.43, 4.315, 17.637], [-7.535, 1.627, 17.659], [-2.103, 4.761, 18.987], [-5.199, 2.077, 18.982], [-1.33, 0.731, 18.99], [-4.423, -1.961, 18.978], [-2.863, 2.536, 21.801], [-5.966, -0.154, 21.8], [-2.084, -1.5, 21.803], [-5.19, -4.189, 21.803], [-3.64, 0.294, 22.958], [-6.746, -2.395, 22.958], [-4.416, 4.328, 22.963], [-7.52, 1.637, 22.961], [-2.088, 4.776, 24.399], [-5.192, 2.084, 24.398], [-1.312, 0.742, 24.389], [-4.418, -1.947, 24.39], [-2.859, 2.533, 25.563], [-5.97, -0.158, 25.564], [-2.094, -1.492, 25.558], [-5.196, -4.185, 25.552], [-3.612, 0.266, 28.35], [-6.718, -2.412, 28.319], [-4.434, 4.333, 28.357], [-7.527, 1.685, 28.354], [-4.417, -1.947, 29.734], [-1.317, 0.764, 29.736], [-5.188, 2.082, 29.693], [-2.072, 4.778, 29.642]]}, "structure_relaxed_in_r2scan": {"lattice_angstrom": [[-1.553, 8.069, 0.0], [-6.212, -5.38, 0.0], [-1.372, -1.725, 46.127]], "species": ["Te", "Te", "Te", "Te", "Pt", "Pt", "Te", "Te", "Te", "Te", "N", "N", "N", "N", "N", "N", "N", "Al", "Al", "Al", "Al", "Al", "Al", "Al", "N", "N", "N", "N", "N", "N", "N", "Al", "Al", "Al", "Al", "Al", "Al", "Al", "N", "N", "N", "N", "N", "N", "N", "Al", "Al", "Al", "Al", "Al", "Al", "Al", "N", "N", "N", "N", "N", "N", "N", "Al", "Al", "Al", "Al", "Al", "Al", "Al", "N", "N", "N", "N", "N", "N", "N", "Al", "Al", "Al", "Al", "Al", "Al", "Al", "N", "N", "N", "N", "N", "N", "N", "Al", "Al", "Al", "Al", "Al", "Al", "Al", "N", "N", "N", "N", "N", "N", "N", "Al", "Al", "Al", "Al", "Al", "Al", "Al", "N", "N", "N", "N", "N", "N", "N", "Al", "Al", "Al", "Al", "Al", "Al", "Al", "N", "N", "N", "N", "N", "N", "N", "Al", "Al", "Al", "Al", "Al", "Al", "Al", "Pt", "Pt", "Te", "Te", "Te", "Te", "Te", "Te", "Te", "Te", "Pt", "Pt", "Pt", "Pt", "Te", "Te", "Te", "Te", "Te", "Te", "Te", "Te", "Pt", "Pt", "Pt", "Pt", "Pt", "Pt", "Pt", "Pt", "Te", "Te", "Te", "Te", "Te", "Te", "Te", "Te", "Pt", "Pt", "Pt", "Pt"], "cartesian_positions_angstrom": [[-1.564, 4.132, -15.297], [-4.674, 1.425, -15.297], [-0.701, 0.056, -15.136], [-3.897, -2.615, -15.16], [-0.479, -0.044, -12.387], [-3.888, -2.661, -12.422], [-5.475, 2.784, -12.387], [-1.167, 2.695, -12.348], [-3.209, -0.113, -12.309], [-2.679, 5.381, -12.309], [-1.531, 2.678, -10.216], [-4.741, 2.705, -10.258], [-3.126, -0.006, -10.215], [-0.04, 0.002, -10.168], [-4.617, -2.672, -10.225], [-3.049, 5.369, -10.195], [-6.208, 0.003, -10.088], [-3.145, 1.819, -9.714], [-6.266, 1.746, -9.638], [-1.476, 4.488, -9.611], [-4.72, -0.908, -9.656], [-4.669, 4.498, -9.68], [-6.153, -3.597, -9.677], [-1.541, -0.887, -9.623], [-3.114, 1.794, -7.803], [-4.642, 4.48, -7.765], [-1.571, 4.463, -7.718], [-6.208, -3.576, -7.757], [-6.219, 1.814, -7.72], [-1.563, -0.9, -7.736], [-4.639, -0.906, -7.732], [-6.208, -0.001, -7.206], [-4.661, 2.693, -7.174], [-3.114, 0.003, -7.166], [-1.556, 2.679, -7.168], [-4.648, -2.692, -7.175], [-6.213, -5.369, -7.167], [-3.107, 5.374, -7.152], [-4.656, -2.696, -5.266], [-6.211, -0.001, -5.276], [-3.106, 0.007, -5.264], [-4.653, 2.691, -5.268], [-0.004, 0.002, -5.262], [-1.556, 2.682, -5.263], [-3.11, 5.382, -5.255], [-6.21, -3.587, -4.684], [-1.549, 4.483, -4.693], [-4.662, -0.897, -4.694], [-6.212, 1.789, -4.695], [-1.554, -0.893, -4.683], [-3.107, 1.794, -4.678], [-4.659, 4.482, -4.68], [-6.212, -3.586, -2.781], [-1.553, 4.483, -2.781], [-4.659, -0.897, -2.781], [-6.212, 1.793, -2.781], [-1.553, -0.897, -2.781], [-3.106, 1.793, -2.781], [-4.659, 4.483, -2.781], [-4.659, -2.69, -2.193], [-6.212, 0.0, -2.193], [-3.106, 0.0, -2.193], [-4.659, 2.69, -2.193], [0.0, 0.0, -2.193], [-1.553, 2.69, -2.193], [-3.106, 5.38, -2.193], [-4.659, -2.69, -0.294], [-6.212, 0.0, -0.294], [-3.106, 0.0, -0.294], [-4.659, 2.69, -0.294], [0.0, 0.0, -0.294], [-1.553, 2.69, -0.294], [-3.106, 5.38, -0.294], [-6.212, -3.586, 0.294], [-1.553, 4.483, 0.294], [-4.659, -0.897, 0.294], [-6.212, 1.793, 0.294], [-1.553, -0.897, 0.294], [-3.106, 1.793, 0.294], [-4.659, 4.483, 0.294], [-6.212, -3.586, 2.193], [-1.553, 4.483, 2.193], [-4.659, -0.897, 2.193], [-6.212, 1.793, 2.193], [-1.553, -0.897, 2.193], [-3.106, 1.793, 2.193], [-4.659, 4.483, 2.193], [-4.659, -2.69, 2.781], [-6.212, 0.0, 2.781], [-3.106, 0.0, 2.781], [-4.659, 2.69, 2.781], [0.0, 0.0, 2.781], [-1.553, 2.69, 2.781], [-3.106, 5.38, 2.781], [-4.659, -2.688, 4.682], [-6.209, 0.002, 4.697], [-3.106, 0.0, 4.68], [-4.659, 2.692, 4.695], [0.005, 0.001, 4.695], [-1.548, 2.689, 4.681], [-3.108, 5.378, 4.683], [-6.207, -3.58, 5.271], [-1.557, 4.48, 5.26], [-4.651, -0.9, 5.269], [-6.209, 1.794, 5.276], [-1.556, -0.898, 5.258], [-3.098, 1.792, 5.257], [-4.664, 4.49, 5.268], [-1.56, -0.898, 7.153], [-3.092, 1.795, 7.153], [-1.56, 4.48, 7.16], [-4.669, 4.495, 7.175], [-4.645, -0.903, 7.176], [-6.204, -3.58, 7.181], [-6.205, 1.792, 7.214], [-6.209, -0.036, 7.721], [-0.03, 0.005, 7.729], [-4.619, 2.707, 7.728], [-3.111, 5.386, 7.758], [-1.552, 2.69, 7.764], [-3.094, 0.012, 7.77], [-4.662, -2.683, 7.802], [-1.566, 8.036, 9.643], [-6.205, -0.016, 9.637], [-4.639, 2.699, 9.638], [-3.073, 0.036, 9.656], [-3.122, 5.364, 9.646], [-1.542, 2.701, 9.656], [-4.694, -2.663, 9.744], [-6.196, 1.79, 9.891], [-1.563, 4.487, 10.248], [-6.255, -3.629, 10.288], [-4.674, 4.487, 10.294], [-4.623, -0.83, 10.294], [-1.581, -0.927, 10.342], [-3.086, 1.824, 10.353], [-1.972, -1.449, 12.706], [-3.047, 2.38, 12.74], [-0.808, 0.978, 12.791], [-4.274, -0.042, 12.855], [-1.589, 4.696, 12.873], [-4.947, 4.256, 12.889], [-2.887, 2.601, 16.328], [-5.996, -0.065, 16.367], [-2.095, -1.424, 16.332], [-5.215, -4.115, 16.367], [-3.663, 0.365, 17.671], [-6.767, -2.32, 17.679], [-4.438, 4.399, 17.67], [-7.542, 1.717, 17.697], [-2.111, 4.852, 19.016], [-5.207, 2.162, 19.017], [-1.338, 0.824, 19.018], [-4.434, -1.874, 19.008], [-2.912, 2.513, 21.74], [-6.013, -0.179, 21.742], [-2.127, -1.522, 21.751], [-5.231, -4.212, 21.75], [-3.682, 0.277, 22.911], [-6.789, -2.413, 22.907], [-4.456, 4.311, 22.908], [-7.559, 1.619, 22.913], [-2.129, 4.765, 24.347], [-5.232, 2.074, 24.346], [-1.353, 0.724, 24.33], [-4.457, -1.964, 24.334], [-2.889, 2.526, 25.505], [-6.001, -0.165, 25.503], [-2.134, -1.5, 25.505], [-5.243, -4.189, 25.503], [-3.695, 0.11, 28.231], [-6.765, -2.589, 28.199], [-4.483, 4.183, 28.223], [-7.602, 1.51, 28.224], [-4.467, -2.1, 29.606], [-1.368, 0.593, 29.596], [-5.258, 1.934, 29.56], [-2.126, 4.623, 29.528]]}}], "notes_on_the_results": {"notes": ["the search could add or remove atoms at the chemical potentials given, as if from a reservoir, and the interface energy includes what that gained; had the two crystals been their only source, with pure elements left over, the same cells would give 2.12 J/m², or less if those elements reacted in turn"]}, "run_times": ["structure search with the learned potential PET-MAD (178 atoms): 834 s on 16 vCPUs (Intel Xeon).", "r²SCAN relaxation in our DFT code (178 atoms): 466 s on 16 vCPUs (Intel Xeon).", "r²SCAN single point in our DFT code (178 atoms): 1,420 s on 16 vCPUs (Intel Xeon)."]}